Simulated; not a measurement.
{"formula": "TaNb5Ir2", "space_group": "P-4m2", "property": "orbital make-up of the electronic states", "method": {"name": "r²SCAN, with Löwdin's projections of the states", "program": "our DFT code", "known_error": "In our tests on 61 crystals, our DFT code and VASP agreed within 0.05 eV on a centre and 1 point on a share nine times in ten, but another choice of orbitals often changes a share by 10 to 60% of itself, and typically moves a centre by 0.1 eV, or by 0.3 for an early metal's d and 0.7 for a metal's p."}, "notes": ["Our DFT code projects the states on free atoms' orbitals, made orthogonal by Löwdin's method, and our own script averages over energy, so counts and shares are approximate.", "A shell's centre is the mean energy of the middle 80% of its filled states, over all its element's atoms, and its marks are the means around their 10% and 90% points. Its count includes its share of the bonds, so a formally empty shell has one too.", "Energies are from the Fermi level, and states are counted down to −12 eV, or −17 for Ta 5d and Nb 4d. A shell may have gaps between its marks, so its centre is a mean and needn't be a level. Weight in a distant band can pull a mark far out, and the centre too.", "Densities of states are of both spins, and are converged to about 5%, except beside narrow peaks and in dips. Those at the Fermi level are averaged over about 0.1 eV, so beside a steep edge they take in its tail.", "The rest of the states lies in shells that aren't named, such as most elements' outer s, or in no orbital, as between the atoms. Most metals' empty p shells aren't projected on, so their neighbours' counts and shares take in part of that weight.", "These states are calculated without spin–orbit coupling, which would split Ir 5d and Ta 5d."], "values": {"filled_shells": {"Ta 5d": {"electrons_per_atom": 3.9, "centre_eV": -2.52, "lower_mark_eV": -4.9, "upper_mark_eV": -0.8}, "Nb 4d": {"electrons_per_atom": 4.2, "centre_eV": -2.49, "lower_mark_eV": -4.9, "upper_mark_eV": -0.7}, "Ir 5d": {"electrons_per_atom": 7.8, "centre_eV": -3.62, "lower_mark_eV": -4.8, "upper_mark_eV": -1.7}}, "states_at_the_fermi_level_per_eV_per_atom": 0.49, "mean_states_per_eV_per_atom_in_ranges_from_the_fermi_level": {"−1.5 to 0 eV": 0.82, "−0.3 to 0 eV": 0.41, "0 to 0.3 eV": 0.7, "0 to 1.5 eV": 0.92}, "shares_at_the_fermi_level_percent": {"Nb 4d": 66, "Ir 5d": 15, "Ta 5d": 10, "the rest": 9}, "states_at_the_fermi_level_per_eV_per_atom_of_its_element": {"Ta 5d": 0.39, "Nb 4d": 0.51, "Ir 5d": 0.3}}, "structure": {"cell": {"a": 5.139, "c": 5.167}, "sites": [["Ta", "1a", 0, 0, 0], ["Nb", "1d", 0, 0, 0.5], ["Nb", "4k", 0.2496, 0.5, 0.2497], ["Ir", "2g", 0, 0.5, 0.7521]], "relaxed_in": "r²SCAN", "starting_structure": "a calculated one from the Open Quantum Materials Database"}, "ground_state": {"method": "r²SCAN", "program": "our DFT code", "energy_above_hull_meV_per_atom": 0, "magnetic_order": "none"}, "notes_on_the_results": {"notes": ["Within 1.5 eV of the Fermi level the density of states, per eV and atom and averaged over about 0.1 eV, is highest (1.29) at the lower end of that range. Within 1.5 eV of the Fermi level it is lowest (0.41) at −0.15 eV."]}, "run_times": {"this_property": ["Our DFT code, r²SCAN single point with density of states (8 atoms, 7×7×7 k-mesh, 13×13×13 k-mesh for the density of states): 22 s on 16 vCPUs (AMD EPYC)."]}}